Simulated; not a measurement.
{"formula": "MgIn2Ga2", "space_group": "P4/mbm", "property": "relaxed structure and formation energy", "method": {"name": "r²SCAN", "program": "dft", "known_error": "On alloys and other crystals with few anions or none in our tests, it missed measured formation enthalpies by 0.05 eV per atom and volumes by 1.5% on average. Its competing phases and elements may have used any of our builds. Put on one zero, their energies agreed within 0.13 meV per atom in nine of ten, but about one magnetic run in fifty ended in another state."}, "notes": ["A learned potential took the relaxation's first steps, and DFT finished it. No distortion of lower symmetry was looked for, except any that an order of spins or orbitals brings, so the crystal may be unstable against one.", "The hull is built from a list of measured and predicted phases of these elements, in the same method. Most of those were relaxed by a learned potential and then loosely by DFT, which in a few left the potential's cell as it was.", "The states at the Fermi level are averaged over about 0.1 eV.", "The formation energy is relative to hcp Mg, tetragonal In and α-Ga.", "Our list of phases has no other structure of this formula, so none was compared."], "values": {"formation_energy_eV_per_atom": 0.006, "energy_above_hull_meV_per_atom": 98, "cohesive_energy_eV_per_atom": 2.43, "band_gap_eV": 0.0, "states_at_fermi_level_per_eV_per_atom": 0.42, "unenhanced_sommerfeld_coefficient_mJ_per_K2_per_mol_of_atoms": 0.99, "density_g_per_cm3": 5.94, "volume_Å3_per_atom": 21.99, "magnetic_order": "none", "dimensions_of_bonding": 3, "is_polar": false, "nearest_neighbours_Å": {"Ga–Ga": 2.57, "In–Ga": 2.88, "Mg–Ga": 2.89}, "neighbours": {"Mg": "4 Ga at 2.89 Å and 8 In at 3.38 Å [distorted cuboctahedron]", "In": "6 Ga (2 at 2.88 and 4 at 3.06 Å) and 4 Mg at 3.38 Å", "Ga": "1 Ga at 2.57 Å, 6 In (2 at 2.88 and 4 at 3.06 Å) and 2 Mg at 2.89 Å"}, "shortest_distances_of_other_pairs_Å": {"In–In": 3.72}, "lowest_mixture_of_other_formulas": [{"formula": "Mg2Ga5", "space_group": "I4/mmm", "share_of_atoms": 0.467, "formation_energy_eV_per_atom": -0.137, "structure_is_from": "the Materials Project"}, {"formula": "In", "share_of_atoms": 0.333}, {"formula": "MgInGa", "space_group": "F-43m", "share_of_atoms": 0.2, "formation_energy_eV_per_atom": -0.144, "structure_is_from": "Alexandria"}], "energy_above_that_mixture_meV_per_atom": 98}, "structure": {"cell": {"a": 7.305, "c": 4.121}, "sites": [["Mg", "2a", 0, 0, 0], ["In", "4h", 0.1802, 0.6802, 0.5], ["Ga", "4g", 0.3756, 0.8756, 0]], "relaxed_in": "r²SCAN", "before_relaxation": {"source": "a calculated one from the Alexandria database", "space_group": "P4/mbm", "cell": {"a": 7.364, "c": 4.232}, "sites": [["Mg", "2a", 0, 0, 0], ["In", "4h", 0.18, 0.68, 0.5], ["Ga", "4g", 0.3735, 0.8735, 0]]}}, "notes_on_the_results": {"notes": ["No lower state came from starting with parallel or opposed spins."]}, "run_times": {"relaxation_and_ground_state": ["The learned potential PET-MAD, first guess at the structure, which DFT may not use (10 atoms): 12 s on 4 vCPUs (Intel Xeon).", "r²SCAN single point, 8 runs (10 atoms): from 8 s (160 k-points, light settings) to 28 s (160 k-points, spin-polarised, light settings) on 4 vCPUs, summing to 2.1 min.", "r²SCAN single point, 3 runs (20 atoms, 96 k-points, spin-polarised, light settings): 8 to 12 s each on 16 vCPUs (AMD EPYC), summing to 30 s.", "r²SCAN relaxation, 2 runs (10 atoms): 9 s (225 k-points, 5 steps) and 12 s (384 k-points, 6 steps) on 16 vCPUs (AMD EPYC).", "r²SCAN single point with band energies (10 atoms, 192 k-points, bands at 128 k-points): 10 s on 16 vCPUs (AMD EPYC).", "Together these used 26 vCPU-minutes."]}}